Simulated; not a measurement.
{"formula": "Li3SbO4", "space_group": "P2/c", "property": "point defect", "of": {"defect": "interstitial O"}, "method": {"name": "HSE06 supercell at one k-point, with the atoms held where r²SCAN left them after a search in PBEsol, and corrected for its size", "program": "VASP 6.6.1, with our DFT code for the band gap and the permittivities, and pydefect 0.10.1 for the correction"}, "notes": ["Charges from +2 to −2 were calculated, in a supercell of 96 atoms whose images lie 9.9 Å apart. There, at one mean-value k-point, away from Γ, VASP relaxed 18 defect structures with PBEsol, and then, with r²SCAN, the best at each charge that the defect held. A relaxation stops, often at its first step in the second functional, once it is predicted to gain under 4 meV more in the first or 8 meV in the second, and that gain is counted. One that runs out of steps may have up to 50 meV left. The size correction (after Kumagai and Oba) uses a static permittivity of 11.6 to 14.1 by axis.", "Each charge's spin was chosen at a k-point that splits degenerate levels, and in PBEsol unless another came close there, so a higher one may be the true one. Only its likeliest places were calculated, so a lower one may have been missed. Only the nearest neighbours are listed, so longer bonds may be left out.", "The remaining notes are on the crystal's structure and ground state.", "The gap in r²SCAN is typically 20 to 30% too narrow, by our tests."], "caution": "Some of these results are doubtful; see the notes after them.", "structure": {"cell": {"a": 5.113, "b": 6.079, "c": 5.113, "beta": 108.54}, "sites": [["Li", "2e", 0, 0.0709, 0.25], ["Li", "2e", 0, 0.6469, 0.25], ["Li", "2f", 0.5, 0.8891, 0.25], ["Sb", "2f", 0.5, 0.3555, 0.25], ["O", "4g", 0.255, 0.1386, 0.0227], ["O", "4g", 0.2762, 0.3977, 0.5061]], "relaxed_in": "r²SCAN", "starting_structure": "a measured one from the Crystallography Open Database"}, "values": {"host_band_gap_eV": 5.15, "stable_charges": null, "transition_levels": [{"charges": "+2/+1", "above_valence_band_eV": null, "below_conduction_band_eV": null}, {"charges": "+1/0", "above_valence_band_eV": 1.97, "below_conduction_band_eV": 3.17}, {"charges": "0/-2", "above_valence_band_eV": 4.11, "below_conduction_band_eV": 1.03}]}, "ground_state": {"method": "r²SCAN", "program": "our DFT code", "energy_above_hull_meV_per_atom": 0, "magnetic_order": "none"}, "notes_on_the_results": {"notes": ["VASP then ran HSE06 on five of the defect's structures and on the perfect cell, with the atoms held. Those are the states that were stable in r²SCAN or might become so, and the hybrid hasn't tested any other charge. The valence-band top is the perfect cell's highest level, moved by r²SCAN's step from its k-point to the true top, and the gap of 5.1 eV is HSE06's by our DFT code. These values leave out spin–orbit coupling, which hardly changes the ground state's gap.", "The study in r²SCAN has these doubts. At a charge of +2, but for the move of the valence-band top to HSE06's, holes are bound hardly more deeply than in the perfect crystal, if at all, and may lie on the host. So that charge isn't counted. Whether a charge more positive than +1 is stable isn't known, since that turns on an energy that this method can't give. The hybrid ran only on its structures, so a level beside a charge of +2 isn't settled here either.", "As the Fermi level rises through the gap, the defect's charge seems to go from +2 to +1, then 0, then −2. (+2/+1) isn't settled, and came out 0.04 eV above the valence-band top and 5.11 eV below the conduction-band bottom. (+1/0) lies 1.97 eV above the valence-band top and 3.17 eV below the conduction-band bottom. (0/−2) lies 4.11 eV above the valence-band top and 1.03 eV below the conduction-band bottom. It takes more than one electron at once (negative U), and there the charge −1 lies 0.14 eV higher.", "Counting from the valence-band top, the study from r²SCAN's energies, in the same gap, has (+2/+1) at 0.54 eV; (+1/0) at 1.91 eV; (0/−2) at 4.11 eV. Not all of that study's levels are settled.", "At a charge of −2, it has 2 Li at 1.83 Å and 2 Sb at 1.95 to 2.07 Å, and one O atom has moved 0.9 Å away from it. At a charge of 0, it has 1 O at 1.53 Å and 2 Li at 1.85 Å, and one O atom has moved 0.8 Å away from it. At a charge of +1, with one unpaired electron and 86% of the atoms' spin on two O, it has 1 O at 1.33 Å. At a charge of +2, with two unpaired electrons and 76% of the atoms' spin on three O, it has 1 O at 1.32 Å.", "At a charge of +2, HSE06 leaves a force of 2.1 eV/Å, net of any in the perfect cell, on an atom, so that state might gain up to some tenths of an eV by relaxing.", "That near the valence-band top, and at so high a charge, (+2/+1) may not lie in the gap at all, given the error of the correction for the cell's size.", "In r²SCAN another spin lay about as low at a charge of +2. The hybrid wasn't run with that spin, so such a charge may be more stable than it seems here.", "HSE06 often makes so wide a gap too narrow, by a few tenths of an eV or, in the widest, by over 2 eV, so levels may lie further from one edge or both than is given, and one just inside the true gap may be missed."], "on_the_method": {"known_error": "This sort of defect wasn't checked systematically, but donors' levels deeper than 0.1 eV were 0.3 eV from measured ones on average, and anion vacancies' 0.5 eV."}}, "run_times": {"this_property": ["Our DFT code, r²SCAN single point (16 atoms, 60 k-points): 8 s on 4 vCPUs (Intel Xeon 6975P-C).", "Our DFT code, HSE06 single point with band energies (16 atoms, 45 k-points, bands at 2 k-points): 59 s on 16 vCPUs (Intel Xeon).", "Our DFT code, r²SCAN single point with band energies (16 atoms, 126 k-points, bands at 4 k-points): 13 s on 4 vCPUs (Intel Xeon 6975P-C).", "Our DFT code, r²SCAN DFPT Γ-point phonons, permittivity and Born charges with their ground state (16 atoms, 60 k-points, further k-points of its own for the field's response): 26 s on 16 vCPUs (AMD EPYC).", "pydefect, finite-size charge corrections, 22 runs: 2 to 4 s each on 4 vCPUs (AMD EPYC), summing to 56 s.", "Its runs, timed or not, include those on the perfect crystal, and the semilocal search for the defect's structures."]}}